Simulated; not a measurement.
{"formula": "C6H3Li2N3O7", "space_group": "P2_1", "property": "Seebeck coefficient against doping and temperature", "of": {"carriers": "holes"}, "method": {"name": "Boltzmann equation at a constant relaxation time, on r²SCAN's bands with spin–orbit coupling and without rVV10", "program": "The DFT code and BoltzTraP2 26.3.1", "known_error": "In our only tests with gaps over 1 eV in r²SCAN, on three oxides and TiCoSb, whose gaps reach 2.2 eV, it fell short of all 14 measured coefficients, typically by a third. Our checks add no k-points between the lines that a note describes, so a value can occasionally be off by several times what they show, above all where many bands cross near an edge, as in a supercell."}, "notes": ["Each mass is that of one parabolic band with as many holes and the same conductivity or Seebeck coefficient.", "While one sign of carrier conducts, the coefficient depends on how the relaxation time changes with energy, and not on its length. The second set of values has scattering in proportion to the density of states, which in doped crystals missed measurements by more, nearly always falling short, and sometimes had the wrong sign.", "The highest power factor is sought among the dopings of 10¹⁷ to 10²¹ per cm³ that give the coefficient the carriers' own sign, and leave the Fermi level within 0.5 eV of the gap.", "Doping only moves the Fermi level in the static crystal's bands, which is crude at 10²¹ per cm³. Phonon drag and polarons are left out, and whether the crystal can be so doped or so heated isn't calculated.", "The remaining notes are on the crystal's structure and ground state.", "The gap in r²SCAN+rVV10 is typically 20 to 30% too narrow, by our tests."], "caution": "Some of these results are doubtful; see the notes after them.", "values": {"net_doping_per_cm3": [1e+18, 1e+19, 1e+20, 1e+21], "seebeck_coefficient_microvolt_per_K": {"300 K": [747, 549, 350, 150], "600 K": [776, 578, 379, 174], "900 K": [784, 586, 386, 180]}, "seebeck_coefficient_with_scattering_by_density_of_states_microvolt_per_K": {"300 K": [752, 554, 357, 168], "600 K": [787, 589, 390, 185], "900 K": [791, 593, 393, 187]}, "seebeck_coefficient_by_axis_microvolt_per_K": {"best conducting": {"300 K": [754, 555, 356, 154], "600 K": [779, 580, 381, 176], "900 K": [785, 586, 387, 181]}, "second": {"300 K": [null, null, null, null], "600 K": [null, null, null, null], "900 K": [null, null, null, null]}, "third": {"300 K": [676, 477, 277, 65], "600 K": [719, 520, 322, 118], "900 K": [763, 565, 367, 173]}}, "conductivity_over_relaxation_time_1e18_per_ohm_m_s": {"300 K": [0.0031, 0.031, 0.31, 2.9], "600 K": [0.0025, 0.025, 0.25, 2.3], "900 K": [0.002, 0.02, 0.2, 1.8]}, "conductivity_over_relaxation_time_by_axis_1e18_per_ohm_m_s": {"best conducting": {"300 K": [0.0086, 0.086, 0.86, 8.2], "600 K": [0.0071, 0.071, 0.71, 6.7], "900 K": [0.0057, 0.057, 0.57, 5.3]}, "second": {"300 K": [null, null, null, null], "600 K": [null, null, null, null], "900 K": [null, null, null, null]}, "third": {"300 K": [0.00034, 0.0034, 0.032, 0.21], "600 K": [0.00016, 0.0016, 0.015, 0.11], "900 K": [0.0001, 0.001, 0.01, 0.083]}}, "fermi_level_below_the_valence_band_top_eV": {"300 K": [-0.17, -0.11, -0.05, 0.02], "600 K": [-0.38, -0.26, -0.14, -0.01], "900 K": [-0.61, -0.43, -0.25, -0.05]}, "conductivity_mass_in_electron_masses": {"300 K": [9.0, 9.0, 9.0, 9.7], "600 K": [11, 11, 11, 12], "900 K": [14, 14, 14, 15]}, "seebeck_mass_in_electron_masses": {"300 K": [7.1, 7.1, 7.0, 6.1], "600 K": [4.5, 4.5, 4.4, 3.8], "900 K": [3.2, 3.2, 3.1, 2.7]}, "highest_power_factor_over_relaxation_time_1e10_W_per_m_K2_s": {"300 K": 6.8, "600 K": 7.1, "900 K": 6.1}, "doping_at_that_power_factor_per_cm3": {"300 K": 7e+20, "600 K": 8e+20, "900 K": 8e+20}, "seebeck_coefficient_at_that_power_factor_microvolt_per_K": {"300 K": 187, "600 K": 198, "900 K": 202}, "gap_of_these_bands_eV": 2.86}, "structure": {"cell": {"a": 4.637, "b": 15.447, "c": 5.984, "beta": 96.22}, "sites": [["Li", "2a", 0.1692, 0, 0.3032], ["Li", "2a", 0.2663, 0.9301, 0.8617], ["C", "2a", -0.0008, 0.261, 0.0615], ["C", "2a", 0.1037, 0.1764, 0.1024], ["C", "2a", 0.0597, 0.3234, 0.8754], ["C", "2a", 0.1444, 0.6689, 0.5857], ["C", "2a", 0.2541, 0.7518, 0.6304], ["C", "2a", 0.2954, 0.1227, 0.9631], ["O", "2a", 0.0812, 0.8911, 0.1407], ["O", "2a", -0.0097, 0.4705, 0.4049], ["O", "2a", 0.3112, 0.0446, 1.0066], ["O", "2a", 0.2507, 0.3038, 0.744], ["O", "2a", 0.4282, 0.1602, 0.8147], ["O", "2a", 0.3659, 0.4154, 0.2729], ["O", "2a", 0.4146, 0.491, 0.5815], ["N", "2a", -0.0278, 0.6321, 0.7203], ["N", "2a", 0.1824, 0.7961, 0.8049], ["N", "2a", 0.2616, 0.4588, 0.4197], ["H", "2a", 0.2006, 0.6321, 0.4426], ["H", "2a", 0.3428, 0.2367, 0.7814], ["H", "2a", 0.4002, 0.7832, 0.5257]], "relaxed_in": "r²SCAN+rVV10", "starting_structure": "a measured one from the Crystallography Open Database"}, "ground_state": {"method": "r²SCAN+rVV10", "program": "dft", "energy_above_hull_meV_per_atom": 351, "magnetic_order": "none"}, "notes_on_the_results": {"notes": ["The holes are so heavy that they may hop rather than move in bands, which the calculation assumes.", "The bands have a gap of 2.86 eV, against a gap of 2.86 eV without spin–orbit coupling.", "The sums count the calculated bands' states within 1.2 eV of the band edges, with BoltzTraP2's limit on the Fermi function's argument (fd._FD_XMAX) set to 60. For the second set, our script finds the mean squared velocity at each energy in bins of 0.005 meV, on up to eight randomly shifted k-meshes.", "BoltzTraP2 interpolated the bands from 342 k-points that symmetry leaves distinct, and misses further points near the edges by about 1 meV. The crystal's lattice planes lie up to 15.4 Å apart, so each k-point near a band edge was put on a line of 16 across the zone, at right angles to those planes. As a check, the sums were repeated with lines of half as many, and with a Fourier series that is smoother from one line to the next, each time with other random shifts. That changes the given tables of Seebeck coefficients and conductivities by 2% or less, with a coefficient's size taken as at least 86 μV/K and at most 500. Any that it changes by over 5%, or doesn't give, is null, as is an axis's coefficient wherever its conductivity is. So is any mass or power factor that rests on one, or itself changes by over 10%, or whose best doping isn't settled.", "The values without an axis are for grains of all orientations side by side. In so low a symmetry the axes are the conductivity's principal ones, which are found anew at each doping and temperature. It can conduct under 5% as well along the second and along the third as it does at best, so the coefficient there is of little use.", "The remaining notes are on the crystal's structure and ground state.", "Its volume ends 5% smaller than in the measured structure from which it began."]}, "run_times": {"this_property": ["r²SCAN single point (42 atoms, 20 k-points): 26 s on 4 vCPUs (AMD EPYC).", "r²SCAN single point (42 atoms, 96 k-points): 25 s on 16 vCPUs (AMD EPYC).", "r²SCAN single point with band energies, 3 runs (42 atoms, 20 k-points): from 11 s (bands at 10 k-points) to 26 s (bands at 80 k-points) on 16 vCPUs (AMD EPYC), summing to 56 s.", "r²SCAN+SOC single point with band energies, 2 runs (42 atoms, 20 k-points): 97 s (bands at 72 k-points) and 1.8 min (bands at 39 k-points) on 16 vCPUs (Intel Xeon).", "r²SCAN+SOC single point with band energies, 2 runs (42 atoms, 20 k-points): 3.9 min (bands at 138 k-points) and 5.7 min (bands at 139 k-points) on 16 vCPUs (Intel Xeon).", "BoltzTraP2, band interpolation and Boltzmann transport, 3 runs (42 atoms, 30 bands): from 20 s (190 irreducible k-points) to 39 s (342 irreducible k-points) on 4 vCPUs (AMD EPYC), summing to 93 s.", "Together these used 3.9 vCPU-hours."]}}